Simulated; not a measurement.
{"formula": "LaMgNiAl", "space_group": "Cmc2_1", "property": "electric field gradients and quadrupole couplings", "method": {"name": "r²SCAN", "program": "our DFT code", "known_error": "In our tests on 74 crystals, 83 quadrupole couplings of various elements lay typically 10% from the measured ones, and within 25% four times in five, though small ones can be far off."}, "notes": ["The gradients are for atoms at rest. Vzz is the tensor's principal value of largest size. A coupling is the size of eQVzz/h, for the isotope's tabulated quadrupole moment Q (Stone, IAEA, INDC(NDS)-0833, 2021).", "The gradient at Ni is less sure than the known error says. In our repeats of gradients over 0.3 × 10²¹ V/m² that passed our other checks, our DFT code's and VASP's sizes differed by over a quarter at 17 of 48 sites of Ni and 12 of 44 of Ir, against 4% of all others."], "caution": "Some of these results are doubtful; see the notes after them.", "values": {"sites": {"La": {"Vzz_1e21_V_per_m2": -9.48, "asymmetry": 0.59, "isotope": "139La", "quadrupole_coupling_size_MHz": 47.2, "highest_NQR_line_MHz": 9.75}, "Mg": {"Vzz_1e21_V_per_m2": 1.08, "asymmetry": 0.12, "isotope": "25Mg", "quadrupole_coupling_size_MHz": 5.22, "highest_NQR_line_MHz": 1.56}, "Ni": {"Vzz_1e21_V_per_m2": 9.76, "asymmetry": 0.25, "isotope": "61Ni", "quadrupole_coupling_size_MHz": 38.2, "highest_NQR_line_MHz": 19.3}, "Al": {"Vzz_1e21_V_per_m2": 1.11, "asymmetry": 0.01, "Vzz_axis": "at 67° to its shortest bond (to Ni)", "isotope": "27Al", "quadrupole_coupling_size_MHz": 3.92, "highest_NQR_line_MHz": 1.18}}}, "structure": {"cell": {"a": 4.409, "b": 9.835, "c": 7.514}, "sites": [["La", "4a", 0, 0.0521, 0], ["Mg", "4a", 0, 0.3413, 0.1872], ["Ni", "4a", 0, 0.212, 0.4896], ["Al", "4a", 0, 0.3369, 0.7957]], "relaxed_in": "r²SCAN", "starting_structure": "a calculated one from the Open Quantum Materials Database"}, "ground_state": {"method": "r²SCAN", "program": "our DFT code", "energy_above_hull_meV_per_atom": 27, "magnetic_order": "none"}, "notes_on_the_results": {"notes": ["Among the atoms of Al, Vzz lies along 2 different directions.", "By Löwdin's projections, Al's p orbital along the axis of Vzz holds 0.93 electrons, and the two across it 0.94 each on average. These counts move charge from anions to cations, so they compare only between sites with like neighbours, and to about 0.03 electron. In our tests an imbalance of under 0.2 electron followed the gradient poorly.", "At La, Mg and Ni, a coarser mesh of k-points may change the gradient by up to a quarter, or by 0.04 × 10²¹ V/m² where it is small."]}, "run_times": {"this_property": ["Our DFT code, r²SCAN single point with electric field gradients, 2 runs (8 atoms): 27 s (1,344 k-points) and 39 s (2,700 k-points) on 16 vCPUs (AMD EPYC).", "Our DFT code, r²SCAN single point (8 atoms, 600 k-points): 59 s on 4 vCPUs (AMD EPYC).", "Together these used 22 vCPU-minutes."]}}